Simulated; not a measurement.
{"formula": "Zr2IrGe2", "space_group": "C2/m", "property": "Bader charges", "method": {"name": "r²SCAN, with Bader's analysis of the density", "program": "our DFT code", "known_error": "In our tests on over 100 crystals, our DFT code's and VASP's mean charges of an element differed by 0.01 e in the median, and by about 0.3 e at most, in perchlorates, where our DFT code's match a calculation with all the electrons."}, "notes": ["Sites are numbered by element in the order of the structure's list, and are given only where an element's atoms differ by 0.05 e or more.", "A Bader charge is not an oxidation state: in a salt it's usually smaller, and in an alloy it also counts how the atoms share the space.", "Our own script averages the atoms' charges, and gives any maximum of the density on a bond between two like atoms of a non-metal or metalloid to those atoms.", "Electrons between the atoms, as in an electride, count as an atom's unless the density has a maximum there.", "The values leave out spin–orbit coupling."], "values": {"mean_charges_e": {"Zr": 1.56, "Ir": -1.65, "Ge": -0.73}, "charges_of_unlike_sites_e": {"Zr1": 1.6, "Zr2": 1.52, "Ge1": -0.27, "Ge2": -1.2}, "mean_basin_volumes_Å3": {"Zr": 14.8, "Ir": 22.4, "Ge": 19.2}}, "structure": {"cell": {"a": 10.051, "b": 4.06, "c": 9.893, "beta": 116.61}, "sites": [["Zr", "4i", 0.0052, 0, 0.1764], ["Zr", "4i", 0.1843, 0, 0.6132], ["Ir", "4i", 0.2831, 0, 0.1718], ["Ge", "4i", 0.3555, 0, 0.952], ["Ge", "4i", 0.4611, 0, 0.614]], "relaxed_in": "r²SCAN", "starting_structure": "a calculated one from the Alexandria database"}, "ground_state": {"method": "r²SCAN", "program": "our DFT code", "energy_above_hull_meV_per_atom": 45, "magnetic_order": "none"}, "run_times": {"this_property": ["Our DFT code, r²SCAN single point with Bader charges (10 atoms, 540 k-points): 21 s on 16 vCPUs (AMD EPYC)."]}}